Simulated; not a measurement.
{"formula": "LaRuZn", "space_group": "P2_1/c", "property": "Mössbauer parameters", "of": {"nucleus": "99Ru"}, "method": {"name": "r²SCAN", "program": "dft", "known_error": "In our tests its isomer shifts missed 11 measured ones by 0.06 mm/s on average, of a range of 1.9."}, "notes": ["The parameters are for atoms at rest. Velocities are for the γ ray of 89.4 keV. The coupling is eQVzz, for the excited level's tabulated quadrupole moment Q of +231 mb (Stone, IAEA, INDC(NDS)-0833, 2021).", "The isomer shift is against Ru metal, from the density at the nucleus by a straight line that is fitted to the measured shifts of 11 sites. Four of those are complex ions, which we calculated in salts of our own choice. We haven't compared this nucleus's calculated couplings with measured ones."], "structure": {"cell": {"a": 6.148, "b": 5.804, "c": 7.652, "beta": 111.19}, "sites": [["La", "4e", 0.1938, 0.0885, 0.3677], ["Ru", "4e", 0.19, 0.6185, 0.5602], ["Zn", "4e", 0.4064, 0.5923, 0.3221]], "relaxed_in": "r²SCAN", "starting_structure": "a calculated one from the Alexandria database"}, "values": {"sites": {"Ru": {"isomer_shift_mm_per_s": -0.04, "quadrupole_coupling_mm_per_s": 0.72, "Vzz_1e21_V_per_m2": 9.36, "asymmetry": 0.63, "Vzz_axis": "at 73° to its shortest bond (to Ru)"}}}, "ground_state": {"method": "r²SCAN", "program": "dft", "energy_above_hull_meV_per_atom": 65, "magnetic_order": "none"}, "notes_on_the_results": {"notes": ["By Löwdin's projections, Ru's d orbitals hold 7.65 electrons, and dxy + dx²−y² − (dxz + dyz)/2 − dz² is −0.08, with z along the axis of Vzz. These counts move charge from anions to cations, so they compare only between sites with like neighbours, and to about 0.03 electron. A positive imbalance makes Vzz more positive, but uneven p orbitals, which aren't counted, often outweigh it."]}, "run_times": {"this_property": ["r²SCAN single point with electric field gradients, 2 runs (12 atoms): 19 s (350 k-points) and 30 s (756 k-points) on 16 vCPUs (AMD EPYC).", "r²SCAN single point (12 atoms, 350 k-points): 22 s on 16 vCPUs (AMD EPYC).", "Together these used 19 vCPU-minutes."]}}